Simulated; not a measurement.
{"formula": "La2AuGa", "space_group": "P2_1/m", "property": "electric field gradients and quadrupole couplings", "method": {"name": "r²SCAN", "program": "dft", "known_error": "These runs use's own PAW data, which differ from the ground state's."}, "notes": ["The gradients are for atoms at rest. Vzz is the tensor's principal value of largest size. A coupling is the size of eQVzz/h, for the isotope's tabulated quadrupole moment Q (Stone, IAEA, INDC(NDS)-0833, 2021). A site's number counts its element's sites in the structure's order.", "Spin–orbit coupling is left out, which can move the gradients at and beside Au. In our tests it moved some heavy elements' by next to nothing, and Bi's in Bi₂Se₃ by over half."], "caution": "Some of these results are doubtful; see the notes after them.", "values": {"sites": {"La1": {"Vzz_1e21_V_per_m2": 3.69, "asymmetry": 0.22, "isotope": "139La", "quadrupole_coupling_size_MHz": 18.4, "highest_NQR_line_MHz": 3.92}, "La2": {"Vzz_1e21_V_per_m2": 5.47, "asymmetry": 0.39, "isotope": "139La", "quadrupole_coupling_size_MHz": 27.3, "highest_NQR_line_MHz": 5.75}, "Au": {"Vzz_1e21_V_per_m2": 33.8, "asymmetry": 0.02, "Vzz_axis": "at 89° to its shortest bond (to Ga)", "isotope": "197Au", "quadrupole_coupling_size_MHz": 447, "highest_NQR_line_MHz": 223}, "Ga": {"Vzz_1e21_V_per_m2": 2.58, "asymmetry": 0.84, "isotope": "69Ga", "quadrupole_coupling_size_MHz": 10.7, "highest_NQR_line_MHz": 5.93}}}, "structure": {"cell": {"a": 6.12, "b": 4.605, "c": 8.599, "beta": 111.69}, "sites": [["La", "2e", 0.1961, 0.25, 0.4214], ["La", "2e", 0.7131, 0.25, 0.9364], ["Au", "2e", 0.1473, 0.25, 0.7899], ["Ga", "2e", 0.6232, 0.25, 0.2912]], "relaxed_in": "r²SCAN", "starting_structure": "a calculated one from the Alexandria database"}, "ground_state": {"method": "r²SCAN", "program": "dft", "energy_above_hull_meV_per_atom": 59, "magnetic_order": "none"}, "notes_on_the_results": {"notes": ["By Löwdin's projections in the DFT code, Au's d orbitals hold 9.54 electrons, and dxy + dx²−y² − (dxz + dyz)/2 − dz² is −0.02, with z along the axis of Vzz. These counts move charge from anions to cations, so they compare only between sites with like neighbours, and to about 0.03 electron. A positive imbalance makes Vzz more positive, but uneven p orbitals, which aren't counted, often outweigh it.", "The gradient at Au is less sure than the known error says. Those of linear gold(I) were 11 to 38% too small, and those of square-planar gold(III) up to 1.9 mm/s off, most of all where the measured one is near zero.", "At La1, La2 and Ga, a coarser mesh of k-points may change the gradient by up to a quarter, or by 0.04 × 10²¹ V/m² where it is small.", "Where the asymmetry is near 1, Vzz's sign and axis say little."]}, "run_times": {"this_property": ["r²SCAN single point with electric field gradients (8 atoms, 1,728 k-points): 77 s on 16 vCPUs (Intel Xeon).", "r²SCAN single point with electric field gradients on a coarser k-mesh as a check (8 atoms, 880 k-points): 2.4 min on 4 vCPUs (Intel Xeon).", "r²SCAN single point (8 atoms, 384 k-points): 9 s on 16 vCPUs (AMD EPYC).", "Together these used 32 vCPU-minutes."]}}